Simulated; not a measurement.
{"formula": "Rb5PaSe5", "space_group": "C2/m", "property": "Bader charges", "method": {"name": "r²SCAN+rVV10, with Bader's analysis of the density", "program": "our DFT code", "known_error": "In our tests on over 100 crystals, our DFT code's and VASP's mean charges of an element differed by 0.01 e in the median, and by about 0.3 e at most, in perchlorates, where our DFT code's match a calculation with all the electrons."}, "notes": ["A Bader charge is not an oxidation state: in a salt it's usually smaller, and in an alloy it also counts how the atoms share the space.", "Our own script averages the atoms' charges, and gives any maximum of the density on a bond between two like atoms of a non-metal or metalloid to those atoms.", "The values leave out spin–orbit coupling.", "The remaining notes are on the crystal's structure and ground state.", "Few compounds of Pa have been made, so a missing competing phase is likelier than usual.", "The gap in r²SCAN+rVV10 is typically 20 to 30% too narrow, by our tests.", "With spin–orbit coupling a gap in r²SCAN+rVV10 is usually too narrow, so it needn't be nearer the real one than the gap without."], "values": {"mean_charges_e": {"Rb": 0.78, "Pa": 2.21, "Se": -1.22}, "mean_basin_volumes_Å3": {"Rb": 29.5, "Pa": 21.5, "Se": 43.3}}, "structure": {"cell": {"a": 15.597, "b": 6.248, "c": 9.142, "beta": 110.53}, "sites": [["Rb", "2a", 0, 0, 0], ["Rb", "4i", 0.2982, 0, 0.1933], ["Rb", "4i", 0.3289, 0, 0.6697], ["Pa", "2c", 0, 0, 0.5], ["Se", "2d", 0, 0.5, 0.5], ["Se", "4i", 0.1318, 0, 0.3674], ["Se", "4i", 0.1365, 0, 0.7929]], "relaxed_in": "r²SCAN+rVV10", "starting_structure": "a calculated one from the Open Quantum Materials Database"}, "ground_state": {"method": "r²SCAN+rVV10", "program": "our DFT code", "energy_above_hull_meV_per_atom": 63, "magnetic_order": "none"}, "notes_on_the_results": {"notes": ["The basins leave out 8% of the cell, where the density is under 0.001 electrons per bohr³."]}, "run_times": {"this_property": ["Our DFT code, r²SCAN+rVV10 single point with Bader charges (11 atoms, 96 k-points): 26 s on 16 vCPUs (Intel Xeon)."]}}